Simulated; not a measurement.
{"formula": "TaS2Br2", "space_group": "P-1", "property": "spin–orbit splittings at the band edges", "method": {"name": "r²SCAN with spin–orbit coupling", "program": "dft", "known_error": "In our tests on 11 semiconductors with no atom heavier than tellurium, r²SCAN's split-off energies were typically 5% under the measured ones (in Carrier and Wei, arXiv:cond-mat/0403409), while its gaps are usually too narrow, and its spin splittings have had only one test against measurement (Sakano et al., arXiv:1205.3005)."}, "notes": ["The bands, and so the gap, were made self-consistent with spin–orbit coupling, with no atom moved.", "The crystal has an inversion, which with time reversal keeps every level twofold, so no band's spins are split.", "Coordinates of k are in the reciprocal axes of the conventional cell.", "The remaining notes are on the crystal's structure and ground state.", "The gap in r²SCAN+rVV10 is typically 20 to 30% too narrow, by our tests."], "structure": {"cell": {"a": 6.542, "b": 6.549, "c": 7.273, "alpha": 90.3, "beta": 112.22, "gamma": 119.63}, "sites": [["Ta", "2i", 0.1261, 0.3762, 0.0008], ["S", "2i", 0.1466, 0.562, 0.312], ["S", "2i", 0.2038, 0.741, 0.8666], ["Br", "2i", 0.2402, 0.0835, 0.2337], ["Br", "2i", 0.3495, 0.3229, 0.7661]], "relaxed_in": "r²SCAN+rVV10", "starting_structure": "a calculated one, made by putting other elements into a structure from the Materials Project or the Crystallography Open Database and relaxing it with the learned potential PET-OMat"}, "values": {"r²SCAN_gap_without_the_coupling_eV": 1.69, "r²SCAN_gap_with_the_coupling_eV": 1.66, "valence_top_at": "near k = (−0.38, 0.29, 0.5)", "conduction_bottom_at": "near k = (−0.52, 0.48, 0.21)", "valence_spin_splitting_meV": 0, "valence_spin_splitting_coefficient_α_eV_Å": 0, "conduction_spin_splitting_meV": 0, "conduction_spin_splitting_coefficient_α_eV_Å": 0}, "ground_state": {"method": "r²SCAN+rVV10", "program": "dft", "energy_above_hull_meV_per_atom": 22, "magnetic_order": "none"}, "notes_on_the_results": {"notes": ["Without the coupling, neither edge is a threefold level that lies clear of the other bands, so no split-off energy is given."]}, "run_times": {"this_property": ["r²SCAN single point (10 atoms, 48 k-points): 6 s on 4 vCPUs (AMD EPYC).", "r²SCAN single point (10 atoms, 180 k-points): 7 s on 16 vCPUs (AMD EPYC).", "r²SCAN single point with band energies (10 atoms, 48 k-points, bands at 190 k-points): 17 s on 16 vCPUs (Intel Xeon).", "r²SCAN single point with band energies, 2 runs (10 atoms, 48 k-points): 7 s (bands at 15 k-points) and 12 s (bands at 61 k-points) on 4 vCPUs (AMD EPYC).", "r²SCAN+SOC single point with band energies (10 atoms, 48 k-points, with a search for the band edges over many further k-points): 15 s on 16 vCPUs (AMD EPYC).", "Together these used 12 vCPU-minutes."]}}